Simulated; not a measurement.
{"formula": "Mn2Cu2Al3", "space_group": "Cmmm", "property": "altermagnetism and spin splitting", "method": {"name": "r²SCAN", "program": "dft", "known_error": "Its classing of a given order agreed with a second analysis for all 137 antiferromagnets in our tests, so it is as sure as the calculated order and structure."}, "notes": ["The remaining notes are on the crystal's structure and ground state.", "r²SCAN can give a metal moments that are too large, or that the real one lacks, and can choose the wrong order."], "values": {"is_altermagnet": false, "largest_spin_moment_within_a_sphere_μB": 3.24}, "structure": {"cell": {"a": 3.848, "b": 18.226, "c": 2.7}, "sites": [["Mn", "4i", 0, 0.0726, 0], ["Cu", "4i", 0, 0.2109, 0], ["Al", "2c", 0.5, 0, 0.5], ["Al", "4j", 0, 0.3443, 0.5]], "relaxed_in": "r²SCAN", "starting_structure": "a calculated one from the Alexandria database"}, "ground_state": {"method": "r²SCAN", "program": "dft", "energy_above_hull_meV_per_atom": 53, "magnetic_order": "antiferromagnetic"}, "notes_on_the_results": {"notes": ["In the calculated order, spins are parallel out to 3.78 Å, and opposed in all of the Mn–Mn pairs at 3.85 Å and in all at 4.67 Å. The real crystal's pattern can be another.", "It isn't an altermagnet, since a translation takes one spin's atoms to the other's, which makes the two spins' bands the same at every k-point. None of the orders that were searched is one."]}}